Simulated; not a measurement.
{"formula": "Rb2Ag2ZrSeS3", "space_group": "P1", "property": "relaxed structure and formation energy", "method": {"name": "r²SCAN+rVV10", "program": "dft"}, "notes": ["A learned potential took the relaxation's first steps, and DFT finished it. No distortion of lower symmetry was looked for, except any that an order of spins or orbitals brings, so the crystal may be unstable against one.", "The hull is built from a list of measured and predicted phases of these elements, in the same method. Most of those were relaxed by a learned potential and then loosely by DFT, which in a few left the potential's cell as it was.", "In our tests the cohesive energies of 22 transition metals missed by 0.4 eV per atom on average, and a compound carries its elements' errors in proportion.", "A label such as Rb1 counts that element's sites, in the structure's order.", "Our list of phases has no other structure of this formula, so none was compared.", "r²SCAN+rVV10 puts Cu's and Ag's filled d levels too high, so such a compound's gap is typically 0.6 to 1.1 eV too narrow, and can close."], "structure": {"cell": {"a": 6.058, "b": 6.074, "c": 7.381, "alpha": 65.92, "beta": 89.3, "gamma": 89.38}, "sites": [["Rb", "1a", 0, 0, 0], ["Rb", "1a", 0.4627, 0.5053, 0.0013], ["Ag", "1a", 0.2332, 0.4906, 0.5097], ["Ag", "1a", 0.7471, 1.0002, 0.5107], ["Zr", "1a", 0.7346, 0.5005, 0.5076], ["Se", "1a", 0.4952, 0.8548, 0.285], ["S", "1a", 0.5081, 0.1665, 0.7199], ["S", "1a", 0.9596, 0.617, 0.7233], ["S", "1a", 0.9651, 0.3786, 0.2937]], "relaxed_in": "r²SCAN+rVV10", "before_relaxation": {"source": "a calculated one from the Open Quantum Materials Database", "space_group": "P1", "cell": {"a": 6.162, "b": 6.179, "c": 7.552, "alpha": 66, "beta": 89.65, "gamma": 89.56}, "sites": [["Rb", "1a", 0, 0, 0], ["Rb", "1a", 0.4769, 0.4997, 0.0001], ["Ag", "1a", 0.2374, 0.4914, 0.5065], ["Ag", "1a", 0.745, 0.9986, 0.5069], ["Zr", "1a", 0.7392, 0.4985, 0.5043], ["Se", "1a", 0.5028, 0.8474, 0.2802], ["S", "1a", 0.5141, 0.1708, 0.7131], ["S", "1a", 0.9619, 0.6173, 0.715], ["S", "1a", 0.9663, 0.3752, 0.2972]]}}, "values": {"formation_energy_eV_per_atom": -1.173, "energy_above_hull_meV_per_atom": 39, "cohesive_energy_eV_per_atom": 4.05, "band_gap_eV": 2.29, "gap_is_direct": false, "least_direct_gap_eV": 2.65, "density_g_per_cm3": 4.37, "volume_Å3_per_atom": 27.55, "magnetic_order": "none", "dimensions_of_bonding": 3, "is_polar": true, "nearest_neighbours_Å": {"Zr–S": 2.42, "Ag–S": 2.56, "Zr–Se": 2.56, "Rb–S": 3.47}, "neighbours": {"Rb1 and Rb2": "6 S at 3.47 to 3.75 Å and 2 Se at 3.55 to 3.64 Å [RbS₆Se₂ cube]", "Ag1 and Ag2": "3 S at 2.56 to 2.59 Å, 1 Se at 2.68 Å and 2 Zr at 3.02 to 3.05 Å [AgS₃Se tetrahedron, angles 101 to 119°]", "Zr": "3 S (2 at 2.42 and 1 at 2.43 Å), 1 Se at 2.56 Å and 4 Ag at 3.02 to 3.05 Å [ZrS₃Se tetrahedron]", "Se": "1 Zr at 2.56 Å, 2 Ag at 2.68 Å and 4 Rb at 3.55 to 3.64 Å", "S1, S2 and S3": "1 Zr at 2.42 to 2.43 Å, 2 Ag at 2.56 to 2.59 Å and 4 Rb at 3.47 to 3.75 Å"}, "shortest_distances_of_other_pairs_Å": {"Rb–Ag": 3.89, "Rb–Zr": 3.99}, "lowest_mixture_of_other_formulas": [{"formula": "RbAg3Se2", "space_group": "C2/m", "share_of_atoms": 0.333, "formation_energy_eV_per_atom": -0.509, "structure_is_from": "the Materials Project"}, {"formula": "Rb2ZrS3", "space_group": "C2/c", "share_of_atoms": 0.333, "formation_energy_eV_per_atom": -1.735, "structure_is_from": "Alexandria"}, {"formula": "RbAgZrS3", "space_group": "P2_1/m", "share_of_atoms": 0.333, "formation_energy_eV_per_atom": -1.392, "structure_is_from": "Alexandria"}], "energy_above_that_mixture_meV_per_atom": 39}, "notes_on_the_results": {"notes": ["Through its 1 Se and 3 S, each Ag shares edges with 2 Zr, and corners with 4 Ag (Ag–S/Se–Ag 110 to 113°). Through its 1 Se and 3 S, Zr shares edges with 4 Ag. That count leaves out Rb.", "The formation energy is relative to bcc Rb, fcc Ag, ω-Zr (lower in r²SCAN+rVV10 than its usual form), trigonal Se and orthorhombic S₈.", "No moments survive from a start with parallel spins.", "The band gap is indirect, from the zone-boundary point k = (0.5, 0.5, 0.5) to Γ. The least direct gap lies at Γ. Here k is in the reciprocal axes of the conventional cell."], "on_the_method": {"known_error": "On compounds with a large volume per atom in our tests, it missed measured formation enthalpies by 0.06 eV per atom and volumes by 1.7% on average. Its competing phases and elements may have used any of our builds. Put on one zero, their energies agreed within 0.13 meV per atom in nine of ten, but about one magnetic run in fifty ended in another state."}}, "run_times": {"relaxation_and_ground_state": ["The learned potential PET-MAD, first guess at the structure, which DFT may not use (9 atoms): 19 s on 4 vCPUs (Intel Xeon).", "r²SCAN+rVV10 single point (9 atoms, 36 k-points, spin-polarised): 35 s on 4 vCPUs (Intel Xeon).", "r²SCAN+rVV10 single point (9 atoms, 160 k-points): 13 s on 16 vCPUs (Intel Xeon).", "r²SCAN+rVV10 relaxation (9 atoms, 36 k-points, 5 steps): 6 s on 16 vCPUs (AMD EPYC).", "r²SCAN+rVV10 single point with band energies (9 atoms, 36 k-points, bands at 154 k-points): 16 s on 16 vCPUs (Intel Xeon).", "r²SCAN+rVV10 single point with band energies (9 atoms, 36 k-points, bands at 15 k-points): 15 s on 4 vCPUs (Intel Xeon).", "Together these used 14 vCPU-minutes."]}}